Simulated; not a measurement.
{"step": "SiCl4* → SiCl3* + Cl*", "face": "tetragonal MoSi₂(112)", "about": "Part of a network of reactions for the thermal atomic layer deposition of MoSi2 on itself. The slab was cut from the crystal at rev-vdW-DF2's lattice (a = 3.215, c = 7.867 Å), and is 8.3 Å thick, with its lowest 57% of atoms held and Si outermost. In rev-vdW-DF2 it had the lowest surface energy of 19 endings of 9 low-index faces that aren't polar, each in its smallest cell, at chemical potentials midway between those of the film's equilibria with its two neighbouring solids. In rev-vdW-DF2's tests of this slab with Cl, CO and an adatom, a finer k-mesh than the energies' moved an energy of adsorption by up to 0.02 eV (1.8%), a wider cell (where the site was the same) by 0.03 eV (2.3%), and more held layers by 0.09 eV (7.4%), where the percentages are of those energies' mean size. Its outer atoms shift off their symmetric places, in patterns that lie within 0.02 eV a cell of one another. The film is taken to be this form of the crystal, though it may grow in another, or be amorphous.", "method": "Plane-wave PAW DFT in our DFT code. rev-vdW-DF2 made the structures and vibrations, from starts that learned potentials proposed, and r²SCAN+rVV10, optB88-vdW and RPBE are single points on those structures. optB88-vdW is close kin to rev-vdW-DF2, so their agreement shows little, and RPBE has no dispersion, so it binds large fragments too weakly. A star marks what is adsorbed. Each fragment is alone in its cell on a clean face, where a film that grows is crowded and rough. Energies are electronic, with no zero-point energy unless they say so. The slab is Mo24Si60, with its lowest 48 atoms held, in a cell of 1.24 nm² by 27.5 Å, with a dipole correction. Its k-mesh is 2×2 shifted for structures and 3×3 for energies, which are extrapolated from a Gaussian smearing of 0.2 eV. Each energy had a search for lower electronic states. rev-vdW-DF2's also tested for a magnet, and the other methods have spin only where it found one. Wavenumbers are with the slab held still, so by the reduced mass the stretch of a bond to one of its atoms is too low, by up to about half where that atom is much the lighter. Reactants and products are each at their lowest found, and apart, from runs that aren't among those timed here. For a metal complex that any cycle doses, a whole silane, H2, O2, O3 and N2O, that is only among the forms in which it lands from the gas. Free molecules and solids were relaxed in rev-vdW-DF2 too, in cells and meshes of their own, and each method has one cutoff for them and the slab. Atoms count as bonded within 1.22 times the sum of their covalent radii plus 0.1 Å, and hollows of different stacking aren't told apart.", "search": "The learned potential PET-MAD began 18 scans and 40 guesses with the bonds half made, and refined the lowest, which it also tried at 24 other places. Another learned potential climbed from 32 copies of the lowest tops. DFT tried 2 of the lowest paths, and a lower one may exist. Moves between sites and conformers are taken to be faster than the step. One calculator jumped between all these structures, which is the likely cause of any warning on its trajectory's energy.", "known_errors": ["Against 15 barriers of small molecules on Ru, Rh, Ir and NiAl, derived from measurements (three are those of functionals that match molecular beams, one of them RPBE), the mean absolute error was 0.41 eV (46% of the mean size) in rev-vdW-DF2, 0.50 (55%) in r²SCAN+rVV10, 0.35 (39%) in optB88-vdW and 0.16 (18%) in RPBE. On average rev-vdW-DF2 put the 7 from the gas 0.56 eV (77%) too low, the 5 splittings on the surface 0.29 eV (31%) too low and the 3 recombinations 0.28 eV (22%) too high. In rev-vdW-DF2, 29 differences between them of over 0.2 eV (0.87 on average) were 58% off, and 86% had the right sign. So rev-vdW-DF2 missed our pass mark (0.2 eV and 25%, with differences under 50% off and 85% right in sign). RPBE met it. Trends between faces are barely tested. No measured case had a halogen, a precursor or a large ligand, or was on Mo or a silicide.", "A random 162 steps were searched again on PET-MAD alone, about three times as hard and from another seed. In rev-vdW-DF2 its top was over 0.1 eV lower (about 14% of a typical barrier) in 24, and that much higher in 11. Only 10 of the lower ones were converged saddles that lead to the products, and those were at most 0.5 eV lower.", "As a test of the program alone, VASP made r²SCAN+rVV10 single points on the same structures for 1099 steps of smaller fragments without spin. Its barriers differed from our DFT code's by a mean 0.004 eV (0.6% of their mean size), and by at most 0.03."], "outcome": "The top is a saddle that was converged on DFT's forces, with a negative curvature along its mode. DFT relaxations from its two sides gave the structures before and after it. Those could stop at 0.05 eV/Å, so either may be a shelf and no true minimum.", "top_above_the_reactants_eV": {"r²SCAN+rVV10": 0.95, "optB88-vdW": 0.87, "RPBE": 1.13}, "top_above_the_free_molecule_eV": {"r²SCAN+rVV10": 0.53, "optB88-vdW": 0.36, "RPBE": 1.36, "signs": "agree"}, "reaction_energy_eV": {"rev-vdW-DF2": -1.45, "r²SCAN+rVV10": -1.54, "optB88-vdW": -1.46, "RPBE": -1.36, "range": "0.18 eV, 12% of their mean size (0.09 eV without RPBE)", "signs": "agree"}, "rates": {"about": "By transition-state theory, at kT/h over the highest in free energy of the top and the two sides, with no tunnelling, diffusion or count of equivalent paths. Where two fragments meet, a constant is per site, and is to be multiplied by both coverages. The adsorbate's atoms vibrate harmonically on a rigid slab, with imaginary modes and those under 50 cm⁻¹ raised to that, which understates the entropy of what is loosely bound.", "°C": [200, 300, 400], "forward": {"rev-vdW-DF2_zero_point_change_to_the_top_eV": -0.03, "rev-vdW-DF2_prefactor_over_the_top_at_300_°C_per_s": "2.3e+12", "log10_rate_constant_per_s": {"rev-vdW-DF2": [4.0, 5.5, 6.5], "r²SCAN+rVV10": [2.5, 4.3, 5.5], "optB88-vdW": [3.4, 5.0, 6.1], "RPBE": [0.7, 2.7, 4.2], "range": [3.3, 2.8, 2.3], "range_without_RPBE": [1.5, 1.2, 1.0]}}, "backward": {"rev-vdW-DF2_zero_point_change_to_the_top_eV": -0.02, "rev-vdW-DF2_prefactor_over_the_top_at_300_°C_per_s": "3.1e+12", "log10_rate_constant_per_s": {"rev-vdW-DF2": [-11.5, -7.3, -4.4], "r²SCAN+rVV10": [-13.9, -9.3, -6.0], "optB88-vdW": [-12.2, -7.9, -4.8], "RPBE": [-13.9, -9.3, -6.0], "range": [2.4, 2.0, 1.6], "range_without_RPBE": [2.4, 2.0, 1.6]}}, "from_the_gas": {"about": "Of an ideal gas that is trapped at every collision, and then either leaves or takes this step, on 15 sites a nm².", "collisions_per_site_and_s_at_10_Pa": [6200.0, 5600.0, 5200.0], "log10_chance_per_collision": {"rev-vdW-DF2": [-8.0, -7.0, -6.4], "r²SCAN+rVV10": [-9.3, -8.1, -7.2], "optB88-vdW": [-7.4, -6.6, -6.0], "RPBE": [-18.1, -15.4, -13.4], "range": [10.7, 8.8, 7.4], "range_without_RPBE": [1.9, 1.5, 1.2]}}}, "in_rev-vdW-DF2": {"apart": {"SiCl4*": "no bond to the slab", "Cl*": "Cl to 1 Si", "SiCl3*": "Si to 1 Si"}, "along_the_path": {"before": {"eV_against_the_top_on_the_structures_mesh": -0.86, "parting_Si2–Cl5_Å": 2.04, "bonded": "no bond to the slab"}, "top": {"eV_against_the_top_on_the_structures_mesh": 0.0, "parting_Si2–Cl5_Å": 2.16, "bonded": "Cl to 1 Si"}, "after": {"eV_against_the_top_on_the_structures_mesh": -1.47, "parting_Si2–Cl5_Å": 3.84, "bonded": "Si to 1 Si; Cl to 1 Si (×2)"}}, "at_the_top": {"bonds_to_the_slab_Å": {"Cl5–Si(s)": [2.63]}, "own_bonds_Å": {"Cl1–Si2": 2.13, "Si2–Cl3": 2.08, "Si2–Cl4": 2.07, "Si2–Cl5": 2.16}, "bader_charge_e": -0.3, "bader_charges_e": {"Cl1": -0.68, "Si2": 2.49, "Cl3": -0.71, "Cl4": -0.72, "Cl5": -0.68}, "work_function_eV": {"clean": 4.58, "with_it": 4.83}, "largest_move_of_a_slab_atom_Å": 0.19, "wavenumbers_cm-1": "148i 18 30 38 58 69 105 142 159 214 218 268 437 462 520", "structure_Å": "Cl1 0.00 0.00 2.63; Si2 0.55 -2.05 2.80; Cl3 0.71 -2.05 4.88; Cl4 -0.95 -3.46 2.57; Cl5 2.60 -2.67 2.51; Si(s) 3.16 -2.79 -0.06"}}, "notes": ["SiCl4* is taken as it lands from the gas, with no full bond from its Si to the slab. A form with one may be much lower, and may be the one in which it lands on another face.", "In RPBE the reactant lies above the free molecule at this structure, so that method's rates here mean little."], "run_times": ["a search for a fragment's poses with the learned potential PET-MAD (89 atoms): 481 s on 16 vCPUs (AMD EPYC).", "a search for a step's saddles with the learned potential PET-MAD (89 atoms): 1,391 s on 16 vCPUs (AMD EPYC).", "rev-vdW-DF2 search for a saddle and its ends in our DFT code, with the learned potential PET-MAD choosing the steps, 2 runs (89 atoms): 315 to 823 s each on 16 vCPUs (AMD EPYC, Intel Xeon).", "rev-vdW-DF2 relaxation of a slab in our DFT code (84 atoms): 23 s on 16 vCPUs (AMD EPYC).", "rev-vdW-DF2 single point on a slab in our DFT code, with a search for lower electronic states, 3 runs (84 to 89 atoms): 18 to 287 s each on 16 vCPUs (AMD EPYC).", "r²SCAN+rVV10 single point on a slab in our DFT code, with a search for lower electronic states, 2 runs (84 to 89 atoms): 123 to 162 s each on 16 vCPUs (AMD EPYC).", "optB88-vdW single point on a slab in our DFT code, with a search for lower electronic states, 2 runs (84 to 89 atoms): 34 to 48 s each on 16 vCPUs (AMD EPYC).", "RPBE single point on a slab in our DFT code, with a search for lower electronic states, 2 runs (84 to 89 atoms): 23 to 49 s each on 16 vCPUs (AMD EPYC).", "searches for saddles and their ends with a learned potential, and not DFT (89 atoms): 27 s on one shared H100.", "rev-vdW-DF2 force constants of an adsorbate by finite differences in our DFT code (89 atoms): 433 s on 16 vCPUs (AMD EPYC)."]}